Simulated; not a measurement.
{"material": "amorphous In₇₄W₁₅Sn₁₁ oxide", "family": "amorphous oxide semiconductors", "design": {"base": "In", "second": "Sn", "second_percent": 11, "third": "W", "third_percent": 15, "fourth": null, "fourth_percent": 0}, "nominal_atomic_percent": {"In": 26.62, "O": 64.03, "Sn": 3.96, "W": 5.4}, "method": "One cell of this glass, which learned potentials quenched from the melt and DFT then relaxed. One cell's values scatter about the glass's. Springs kept the hot anions from pairing. So fast a quench leaves more disorder than a real glass has, and the composition may really crystallise or unmix. VASP then calculated the cells in r²SCAN+rVV10 at one k-point, without spin. A cell counts as relaxed if no force is over 0.15 eV/Å. A learned potential proposes how the ions follow a strain or a field, and directions in which it slides are pinned. That can leave one cell's modulus a fifth too high. The moduli are Voigt's averages, an upper bound. Neighbours are counted within 1.32 times the cation's usual distance to its three nearest anions, and their means are over the cations. The mean bond length averages each kind of bond's median. The formation energy is from the elements' crystals and molecules, whose runs had their own cutoff and k-meshes, with no correction. The electrons' responses are plain r²SCAN's. The spectrum is of independent electrons on a finer mesh, with the empty bands raised by HSE06's shift. Tauc's line is fitted where α is 30,000 to 200,000 per cm, and no gap is given where it ends well below the cells' lowest transitions. The index is at 633 nm, from ε∞ in a finite field, with that spectrum's dispersion.", "check_against_measurements": {"summary": "Against measurements on dense films and bulk glasses of oxides and oxynitrides, this method's mean error, and its root-mean-square error in a change, were: density 1% low and 5% (45 cases); Young's modulus 18% low and 21% (29 cases); index 1% high and 3% (34 cases); dielectric constant κ 3% low and 37% (76 cases); Tauc gap 13% low and 23% (31 cases, and 1 with no value). Over amorphous materials of all sorts, they were 1% high and 2% for 50 bond lengths, and 1% high and 13% for 53 coordination numbers. No formation energy or thermal conductivity was compared.", "properties": {"density": {"bar": "met", "least_change_taken_as_resolved": "12%"}, "Young's modulus": {"bar": "missed, with an error in a change of 21% (23% among films), against a bar of 11% and 64% for predicting no change", "least_change_taken_as_resolved": "26%"}, "refractive index": {"bar": "missed, with an error in a change of 4.1% among films, against a bar of 3.5% and 19% for predicting no change", "least_change_taken_as_resolved": "7%"}, "dielectric constant κ": {"bar": "missed, with an error in a change of 37% (45% among films), against a bar of 15% and 90% for predicting no change", "least_change_taken_as_resolved": "57%"}, "mean bond length": {"bar": "missed, with an error in a change of 2.7% among films, against a bar of 2% and 22% for predicting no change", "least_change_taken_as_resolved": "4%"}, "mean coordination number": {"bar": "missed, with an error in a change of 13% (15% among films), against a bar of 10% and 69% for predicting no change", "least_change_taken_as_resolved": "17%"}}}, "atoms_in_the_cell": {"In": 26, "O": 62, "Sn": 4, "W": 5}, "density_g_per_cm3": 6.795, "youngs_modulus_gpa": 93.081, "mean_coordination": 5.629, "mean_bond_length_angstrom": 2.109, "formation_energy_ev_per_atom": -1.884, "bulk_modulus_gpa": 91.668, "shear_modulus_gpa": 34.973, "failures": [], "structure_from_the_learned_potential": {"cubic_cell_side_angstrom": 10.971, "positions_angstrom": {"In": [[7.367, 7.001, 6.957], [1.464, 2.794, 0.868], [5.006, 7.349, 4.302], [2.285, 7.473, 6.331], [4.483, 5.234, 1.619], [4.305, 7.847, 8.935], [10.26, 3.441, 9.592], [3.117, 10.6, 4.734], [1.895, 5.574, 9.492], [9.452, 0.434, 0.268], [7.079, 3.527, 1.009], [10.132, 5.05, 1.471], [10.334, 4.98, 6.598], [7.597, 5.808, 3.628], [3.964, 1.921, 2.546], [7.408, 9.185, 9.446], [2.029, 2.66, 7.681], [7.278, 1.953, 9.102], [7.515, 5.819, 9.972], [5.093, 0.251, 7.571], [10.129, 7.648, 8.391], [6.402, 1.611, 5.045], [3.431, 0.738, 10.225], [1.324, 8.81, 10.949], [9.337, 0.629, 7.377], [6.594, 0.223, 1.748]], "O": [[0.509, 1.166, 7.782], [10.782, 1.917, 10.875], [2.656, 8.934, 7.91], [3.03, 0.761, 7.937], [2.48, 1.605, 4.046], [0.696, 4.597, 0.09], [2.661, 1.153, 1.129], [2.628, 2.799, 9.858], [2.55, 3.762, 5.949], [3.199, 6.718, 2.544], [8.887, 5.854, 7.998], [5.566, 5.536, 3.402], [4.133, 10.538, 2.895], [4.781, 0.489, 5.588], [3.572, 8.32, 10.887], [8.483, 0.094, 9.294], [8.754, 7.624, 10.342], [0.676, 4.264, 8.229], [0.759, 7.282, 9.713], [4.936, 3.166, 0.869], [5.22, 3.42, 5.265], [5.425, 9.664, 8.83], [8.846, 6.571, 2.14], [5.824, 5.546, 6.8], [3.819, 8.651, 5.326], [7.017, 7.372, 4.951], [9.046, 2.62, 8.144], [1.852, 10.462, 9.82], [10.487, 9.629, 0.553], [0.337, 6.823, 6.772], [0.072, 3.371, 2.68], [8.892, 4.424, 10.838], [1.344, 8.187, 4.356], [7.014, 1.067, 7.116], [6.003, 1.828, 2.935], [5.175, 1.581, 9.391], [8.464, 1.681, 4.812], [6.537, 3.895, 9.556], [7.779, 9.754, 0.784], [1.006, 5.565, 3.795], [5.327, 8.225, 2.26], [0.036, 3.258, 5.387], [8.382, 3.985, 2.593], [1.552, 10.335, 6.038], [4.922, 10.52, 0.525], [3.734, 5.342, 10.54], [9.676, 10.553, 5.598], [8.87, 4.849, 5.054], [0.316, 7.183, 1.594], [7.211, 10.496, 3.787], [10.844, 9.673, 8.211], [9.582, 0.738, 2.629], [7.604, 1.599, 0.409], [9.483, 9.038, 3.202], [4.088, 3.664, 7.857], [6.333, 7.215, 8.941], [2.229, 9.023, 1.946], [3.232, 6.308, 7.937], [3.572, 5.952, 5.276], [8.398, 8.661, 7.642], [2.839, 3.802, 2.477], [6.447, 5.526, 0.81]], "Sn": [[1.675, 3.475, 4.148], [9.483, 3.158, 4.051], [9.184, 8.307, 1.265], [4.56, 3.595, 9.849]], "W": [[9.002, 10.604, 3.934], [4.059, 9.223, 1.545], [1.465, 10.424, 7.841], [4.4, 4.62, 6.279], [1.501, 7.088, 3.001]]}}, "structure_relaxed_by_dft": {"cubic_cell_side_angstrom": 10.949, "positions_angstrom": {"In": [[7.341, 6.99, 6.94], [1.467, 2.793, 0.868], [4.992, 7.34, 4.279], [2.27, 7.454, 6.313], [4.48, 5.238, 1.608], [4.297, 7.809, 8.927], [10.242, 3.44, 9.569], [3.099, 10.583, 4.732], [1.889, 5.556, 9.459], [9.438, 0.44, 0.267], [7.064, 3.514, 1.016], [10.116, 5.051, 1.462], [10.3, 4.942, 6.589], [7.581, 5.78, 3.628], [3.962, 1.932, 2.558], [7.386, 9.177, 9.429], [2.02, 2.65, 7.662], [7.265, 1.954, 9.084], [7.509, 5.8, 9.946], [5.079, 0.254, 7.557], [10.1, 7.631, 8.359], [6.395, 1.6, 5.038], [3.43, 0.735, 10.215], [1.309, 8.78, 10.919], [9.322, 0.656, 7.349], [6.572, 0.212, 1.74]], "O": [[0.495, 1.165, 7.795], [10.768, 1.919, 10.852], [2.65, 8.91, 7.903], [3.02, 0.754, 7.92], [2.46, 1.608, 4.039], [0.702, 4.596, 0.084], [2.666, 1.15, 1.144], [2.621, 2.799, 9.844], [2.534, 3.775, 5.943], [3.214, 6.733, 2.552], [8.862, 5.832, 7.983], [5.554, 5.512, 3.398], [4.12, 10.508, 2.897], [4.757, 0.504, 5.576], [3.547, 8.278, 10.875], [8.478, 0.102, 9.268], [8.746, 7.599, 10.316], [0.676, 4.254, 8.2], [0.748, 7.255, 9.678], [4.926, 3.155, 0.861], [5.201, 3.406, 5.243], [5.402, 9.635, 8.804], [8.823, 6.557, 2.149], [5.832, 5.522, 6.796], [3.815, 8.642, 5.326], [7.0, 7.357, 4.934], [9.024, 2.646, 8.108], [1.837, 10.451, 9.816], [10.46, 9.613, 0.548], [0.327, 6.791, 6.75], [0.083, 3.38, 2.667], [8.873, 4.406, 10.826], [1.324, 8.194, 4.359], [6.999, 1.066, 7.101], [6.004, 1.832, 2.926], [5.17, 1.578, 9.376], [8.467, 1.662, 4.843], [6.527, 3.896, 9.516], [7.748, 9.718, 0.774], [1.037, 5.567, 3.798], [5.351, 8.222, 2.241], [0.042, 3.222, 5.374], [8.355, 3.957, 2.597], [1.532, 10.327, 6.031], [4.911, 10.474, 0.508], [3.738, 5.35, 10.502], [9.67, 10.51, 5.599], [8.864, 4.815, 5.038], [0.313, 7.16, 1.584], [7.2, 10.491, 3.785], [10.813, 9.646, 8.206], [9.572, 0.779, 2.644], [7.587, 1.587, 0.409], [9.47, 9.032, 3.179], [4.075, 3.651, 7.837], [6.317, 7.196, 8.933], [2.2, 9.0, 1.948], [3.232, 6.279, 7.9], [3.567, 5.949, 5.258], [8.367, 8.65, 7.623], [2.848, 3.811, 2.471], [6.44, 5.522, 0.809]], "Sn": [[1.677, 3.49, 4.14], [9.475, 3.121, 4.028], [9.158, 8.285, 1.254], [4.555, 3.593, 9.823]], "W": [[8.995, 10.591, 3.937], [4.042, 9.196, 1.546], [1.46, 10.395, 7.841], [4.391, 4.619, 6.265], [1.501, 7.105, 2.994]]}}, "run_times": ["melt and quench on the learned potential PET-MAD-S 1.6 (with VASP's single points, to correct its pressure), 6 runs (97 to 101 atoms): 3,490 to 6,107 s each on 16 vCPUs (AMD EPYC).", "r²SCAN+rVV10 relaxation in VASP, 6 runs (97 to 101 atoms): 2,322 to 4,320 s each on 16 vCPUs (AMD EPYC).", "r²SCAN response to a field in VASP, 4 runs (97 to 101 atoms): 2,988 to 3,731 s each on 16 vCPUs (AMD EPYC).", "r²SCAN+rVV10 force constants in VASP, 4 runs (97 to 101 atoms): 690 to 1,239 s each on 16 vCPUs (AMD EPYC, Intel Xeon).", "r²SCAN+rVV10 elastic constants in VASP, 6 runs (97 to 101 atoms): 1,173 to 2,492 s each on 16 vCPUs (AMD EPYC, Intel Xeon).", "HSE06 levels in VASP, 4 runs (97 to 101 atoms): 304 to 359 s each on 16 vCPUs (AMD EPYC).", "r²SCAN optical spectrum in VASP, 4 runs (97 to 101 atoms): 1,687 to 2,620 s each on 16 vCPUs (AMD EPYC)."]}